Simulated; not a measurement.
{"formula": "PdAu5Bi4", "space_group": "I4", "property": "Mössbauer parameters", "of": {"nucleus": "197Au"}, "method": {"name": "r²SCAN", "program": "dft", "known_error": "Those of linear gold(I) were 11 to 38% too small, and those of square-planar gold(III) up to 1.9 mm/s off, most of all where the measured one is near zero."}, "notes": ["Spin–orbit coupling is left out, which can move the gradients at and beside Au and Bi. In our tests it moved some heavy elements' by next to nothing, and Bi's in Bi₂Se₃ by over half.", "Where the asymmetry is near 1, the signs and Vzz's axis say little.", "The line was fitted to shifts from −1.47 to +2.45 mm/s, so one outside that range may be further off."], "values": {"sites": {"Au1": {"isomer_shift_mm_per_s": null, "quadrupole_splitting_mm_per_s": -1.57, "Vzz_1e21_V_per_m2": -14.8, "asymmetry": 0, "Vzz_axis": "along c (towards a neighbouring Pd)"}, "Au2": {"isomer_shift_mm_per_s": null, "quadrupole_splitting_mm_per_s": -1.62, "Vzz_1e21_V_per_m2": -13.6, "asymmetry": 0.88, "Vzz_axis": "at right angles to c (towards a neighbouring Bi)"}}}, "structure": {"cell": {"a": 8.721, "c": 6.026}, "sites": [["Pd", "2a", 0, 0, 0], ["Au", "2a", 0, 0, 0.4736], ["Au", "8c", 0.0778, 0.7472, 0.7314], ["Bi", "8c", 0.0583, 0.7079, 0.2215]], "relaxed_in": "r²SCAN", "starting_structure": "a calculated one from the Alexandria database"}, "ground_state": {"method": "r²SCAN", "program": "dft", "energy_above_hull_meV_per_atom": 47, "magnetic_order": "none"}, "notes_on_the_results": {"notes": ["The parameters are for atoms at rest. Velocities are for the γ ray of 77.3 keV. The splitting has the sign of eQVzz, for the ground level's tabulated quadrupole moment Q of +547 mb (Stone, IAEA, INDC(NDS)-0833, 2021). A site's number counts its element's sites in the structure's order.", "At Au1 the isomer shift comes out as +1.69 mm/s.", "At Au2 the isomer shift comes out as +2.46 mm/s.", "By Löwdin's projections in the DFT code, Au1's d orbitals hold 9.69 electrons, and dxy + dx²−y² − (dxz + dyz)/2 − dz² is −0.01, with z along the axis of Vzz; Au2's d orbitals hold 9.70 electrons, and dxy + dx²−y² − (dxz + dyz)/2 − dz² is +0.03, with z along the axis of Vzz. These counts move charge from anions to cations, so they compare only between sites with like neighbours, and to about 0.03 electron. A positive imbalance makes Vzz more positive, but uneven p orbitals, which aren't counted, often outweigh it.", "The isomer shift is against a source in Pt, from the density at the nucleus by a straight line that is fitted to the measured shifts of 12 sites. It misses those by nearly a fifth of their range, so the shift isn't given as a value."]}, "run_times": {"this_property": ["r²SCAN single point with electric field gradients (10 atoms, 2,048 k-points): 76 s on 16 vCPUs (Intel Xeon).", "r²SCAN single point with electric field gradients on a coarser k-mesh as a check (10 atoms, 864 k-points): 3.9 min on 4 vCPUs (Intel Xeon).", "r²SCAN single point (10 atoms, 384 k-points): 74 s on 4 vCPUs (Intel Xeon).", "Together these used 41 vCPU-minutes."]}}